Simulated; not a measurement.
{"formula": "GaF3", "space_group": "Pnma", "property": "refractive index and optical absorption", "method": {"name": "r²SCAN by independent particles, moved to HSE06's gap, without excitons, local fields, phonons or spin–orbit coupling", "program": "dft", "known_error": "In our tests on 54 crystals with direct gaps over 1.2 eV, it missed the refractive index measured below the gap by 3% on average, while Abbe numbers were about a quarter too high, and absorption near the edge was often only half the measured."}, "notes": ["The onsets rest on HSE06's gap, which is too narrow in such halides, and leave out excitons, which lower a real edge and so take back part of that error. In our tests on five, that gap lay from 1.5 eV under the measured edge of absorption to 0.3 above it.", "The remaining notes are on the crystal's structure and ground state.", "The gap of a halide in r²SCAN is typically 25 to 35% too narrow, by our tests."], "values": {"refractive_index_at_long_wavelengths": 1.45, "electronic_permittivity": 2.09, "refractive_index_at_589_nm": 1.45, "birefringence_at_long_wavelengths": 0.001, "birefringence_at_589_nm": 0.001, "abbe_number": 99, "onset_of_direct_absorption_at_1_per_μm_eV": 8.04, "onset_above_band_gap_eV": 0.33, "onset_of_direct_absorption_at_10_per_μm_eV": 8.42, "direct_absorption_at_589_nm_per_μm": 0, "efficiency_of_an_ideal_solar_cell_0.5_μm_thick_by_direct_absorption_percent": 0.0}, "measured": ["Measured on GaF3 (R-3c): refractive index 1.457 (at 589 nm).", "Measured on GaF3 (R-3c): refractive index 1.457 (at 589 nm, only one index listed)."], "structure": {"cell": {"a": 5.217, "b": 7.247, "c": 5.004}, "sites": [["Ga", "4a", 0, 0, 0], ["F", "4c", 0.0214, 0.25, 0.106], ["F", "8d", 0.1989, 0.0524, 0.6941]], "relaxed_in": "r²SCAN", "starting_structure": "a calculated one from the Open Quantum Materials Database"}, "ground_state": {"method": "r²SCAN", "program": "dft", "energy_above_hull_meV_per_atom": 0, "magnetic_order": "none"}, "notes_on_the_results": {"notes": ["Every transition is moved up by 1.53 eV, which makes the least direct gap 7.71 eV, as in HSE06. That is also its band gap.", "The transition across r²SCAN's least direct gap, at Γ, is forbidden or nearly so: its Kane energy 2|p|²/m is under 0.01 eV. The first transition at that point whose mean Kane energy is 1 eV or more lies 0.32 eV higher.", "Direct absorption that is under 1 per μm, but can still matter in a thick piece, begins at the least direct gap of 7.71 eV.", "The polarisations' onsets lie close together: their spread, from where one reaches 1 per μm to where all do, is 0.08 eV.", "Up to 15 eV, the mean ε₂, smoothed by 0.1 eV, has peaks of 1.1 at 13.3 eV and 2.0 at 14.8 eV.", "The remaining notes are on the crystal's structure and ground state.", "The crystal's relaxation began in space group Pna2_1 with 16 atoms in the primitive cell, and ended within 0.03 Å of the higher symmetry of space group Pnma."]}, "run_times": {"this_property": ["HSE06 single point with band energies (16 atoms, 36 k-points, bands at 7 k-points): 21 s on 16 vCPUs (Intel Xeon).", "r²SCAN single point with independent-particle optics (16 atoms, 96 k-points, 48-point k-mesh for the optics, 115 bands, k·p interpolation between the k-points): 83 s on 4 vCPUs (Intel Xeon).", "r²SCAN single point with independent-particle optics (16 atoms, 96 k-points, 1 k-point for the optics, 31 empty bands): 23 s on 4 vCPUs (Intel Xeon).", "Together these used 13 vCPU-minutes."]}}